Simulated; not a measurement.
{"formula": "SrCa2S3", "space_group": "P-3m1", "property": "effective masses", "method": {"name": "r²SCAN without spin–orbit coupling or phonons, as the bare bands' conductivity masses, averaged over each edge's carriers at 300 K", "program": "The DFT code and BoltzTraP2 26.3.1", "known_error": "In our tests against HSE06 with spin–orbit coupling, r²SCAN's mean masses were 8% off for the electrons of 12 semiconductors and 13% off for the holes of nine, which were mostly too light."}, "notes": ["A carrier's mass is the harmonic mean over directions.", "The distance to the next band is the least at one k-point, among the states within 0.1 eV of the edge.", "The remaining notes are on the crystal's structure and ground state.", "The gap in r²SCAN is typically 20 to 30% too narrow, by our tests."], "structure": {"cell": {"a": 4.109, "c": 10.075}, "sites": [["Sr", "1a", 0, 0, 0], ["Ca", "2d", "1/3", "2/3", 0.339], ["S", "1b", 0, 0, 0.5], ["S", "2d", "1/3", "2/3", 0.8215]], "relaxed_in": "r²SCAN", "starting_structure": "a calculated one from the Open Quantum Materials Database"}, "values": {"electron_mass_mₑ": 0.43, "electron_density_of_states_mass_mₑ": 1.1, "effective_density_of_conduction_states_at_300_K_per_cm3": 2.8e+19, "conduction_bottom_at": "M", "distance_to_the_next_conduction_band_eV": 1.69, "hole_mass_mₑ": 0.92, "hole_masses_by_direction_mₑ": {"in the ab plane": 0.93, "along c": 0.91}, "hole_density_of_states_mass_mₑ": 1.3, "effective_density_of_valence_states_at_300_K_per_cm3": 3.9e+19, "valence_top_at": "Γ", "distance_to_the_next_valence_band_eV": 0.0}, "ground_state": {"method": "r²SCAN", "program": "dft", "energy_above_hull_meV_per_atom": 12, "magnetic_order": "none"}, "run_times": {"this_property": ["r²SCAN single point with band energies, 4 runs (6 atoms, 72 k-points): from 11 s (bands at 50 k-points) to 21 s (bands at 191 k-points) on 4 vCPUs (AMD EPYC), summing to 56 s.", "r²SCAN single point with band energies, 2 runs (6 atoms, 72 k-points, bands at 320 k-points): 5 to 10 s each on 16 vCPUs (AMD EPYC).", "BoltzTraP2, band interpolation and Boltzmann transport (6 atoms, 5 bands, 537 irreducible k-points): 31 s on 4 vCPUs (AMD EPYC).", "Together these used 9.8 vCPU-minutes."]}}